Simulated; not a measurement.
{"formula": "Na8SnSi6O18", "space_group": "R-3m", "property": "electric field gradients and quadrupole couplings", "method": {"name": "r²SCAN", "program": "dft", "known_error": "In our tests on 74 crystals, 83 quadrupole couplings of various elements lay typically 10% from the measured ones, and within 25% four times in five, though small ones can be far off."}, "notes": ["The gradients are for atoms at rest. Vzz is the tensor's principal value of largest size. A coupling is the size of eQVzz/h, for the isotope's tabulated quadrupole moment Q (Stone, IAEA, INDC(NDS)-0833, 2021). A site's number counts its element's sites in the structure's order.", "Spin–orbit coupling is left out, which can move the gradients at and beside Sn. In our tests it moved some heavy elements' by next to nothing, and Bi's in Bi₂Se₃ by over half.", "The remaining notes are on the crystal's structure and ground state.", "The gap in r²SCAN is typically 20 to 30% too narrow, by our tests."], "structure": {"cell": {"a": 10.195, "c": 13.205}, "sites": [["Na", "6c", 0, 0, 0.2433], ["Na", "9d", 0.5, 0, 0.5], ["Na", "9e", 0.5, 0, 0], ["Sn", "3a", 0, 0, 0], ["Si", "18h", 0.1522, 0.8478, 0.5692], ["O", "18g", 0.2578, 0, 0.5], ["O", "18h", 0.0894, 0.9106, 0.099], ["O", "18h", 0.1125, 0.8875, 0.6761]], "relaxed_in": "r²SCAN", "starting_structure": "a calculated one from the Materials Project"}, "values": {"sites": {"Na1": {"Vzz_1e21_V_per_m2": -0.113, "asymmetry": 0.0, "Vzz_axis": "along c", "isotope": "23Na", "quadrupole_coupling_size_MHz": 0.284, "highest_NQR_line_MHz": 0.142}, "Na2": {"Vzz_1e21_V_per_m2": -1.9, "asymmetry": 0.45, "Vzz_axis": "towards a neighbouring O", "isotope": "23Na", "quadrupole_coupling_size_MHz": 4.79, "highest_NQR_line_MHz": 2.48}, "Na3": {"Vzz_1e21_V_per_m2": 0.86, "asymmetry": 0.23, "Vzz_axis": "at 82° to its shortest bond (to O)", "isotope": "23Na", "quadrupole_coupling_size_MHz": 2.17, "highest_NQR_line_MHz": 1.09}, "Sn": {"Vzz_1e21_V_per_m2": -1.62, "asymmetry": 0.0}, "Si": {"Vzz_1e21_V_per_m2": -4.3, "asymmetry": 0.62}, "O1": {"Vzz_1e21_V_per_m2": 8.81, "asymmetry": 0.1, "isotope": "17O", "quadrupole_coupling_size_MHz": 5.46, "highest_NQR_line_MHz": 1.63}, "O2": {"Vzz_1e21_V_per_m2": 7.58, "asymmetry": 0.36, "isotope": "17O", "quadrupole_coupling_size_MHz": 4.69, "highest_NQR_line_MHz": 1.37}, "O3": {"Vzz_1e21_V_per_m2": 3.71, "asymmetry": 0.62, "isotope": "17O", "quadrupole_coupling_size_MHz": 2.29, "highest_NQR_line_MHz": 0.646}}}, "ground_state": {"method": "r²SCAN", "program": "dft", "energy_above_hull_meV_per_atom": 0, "magnetic_order": "none"}, "run_times": {"this_property": ["r²SCAN single point with electric field gradients (33 atoms, 108 k-points): 11 s on 16 vCPUs (AMD EPYC)."]}}